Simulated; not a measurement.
{"formula": "NbMn4Ir", "space_group": "F-43m", "property": "magnetic ground state among collinear orders", "method": {"name": "r²SCAN", "program": "dft", "known_error": "On metals of V to Ni other than oxides and halides in our tests, it told rightly whether a magnet has a net moment or is an antiferromagnet in 82 of 96, made strong magnets' net moments 14% too large on average, and gave moments to 13 of 22 that have no magnetic order. Its competing phases and elements may have used any of our builds. Put on one zero, their energies agreed within 0.13 meV per atom in nine of ten, but about one magnetic run in fifty ended in another state."}, "notes": ["The moments are spins alone, and a site's is that within a sphere whose radius is about 0.4 of its atom's shortest bond.", "The values with spin–orbit coupling rest on a further run, with no atom moved and the spins started along c. All the others leave it out.", "Plain r²SCAN's moments in the antiferromagnetic metals that we tested were about right where the measured ones are large, but 1 to 2 μB too high where those are about 2 μB or less. Plain r²SCAN also gives moments, small or large, to many metals that have no magnetic order."], "caution": "Some of these results are doubtful; see the notes after them.", "values": {"magnetic_order": "antiferromagnetic", "kind_of_order_is_decided_in_this_method": true, "net_moment_μB_per_formula_unit": 0.0, "site_moments_μB": {"Mn": [2.95, -2.95], "Ir": [0.23, -0.23]}, "with_spin_orbit": {"sizes_of_spin_moments_μB": {"Mn": 2.94, "Ir": 0.21}}, "without_it_on_the_same_k_points": {"sizes_of_spin_moments_μB": {"Mn": 2.96, "Ir": 0.23}}, "list_of_orders": [{"order": "the ground state's order (spins opposed in 1/3 of the Mn–Mn pairs at 2.49 Å and 2/3 at 4.32 Å)", "energy_meV_per_magnetic_atom": -170}, {"order": "spins opposed in 2/3 of the Mn–Mn pairs at 2.49 Å and 2/3 at 4.32 Å", "energy_meV_per_magnetic_atom": -132}, {"order": "spins opposed in 1/4 of the Mn–Mn pairs at 2.49 Å and half at 4.32 Å", "energy_meV_per_magnetic_atom": -123}, {"order": "spins opposed in 2/3 of the Mn–Mn pairs at 2.49 Å and 1/3 at 4.32 Å", "energy_meV_per_magnetic_atom": -118}, {"order": "parallel spins on Mn with Nb opposed", "energy_meV_per_magnetic_atom": 0}]}, "structure": {"cell": {"a": 6.915}, "sites": [["Nb", "4a", 0, 0, 0], ["Mn", "16e", 0.6234, 0.6234, 0.6234], ["Ir", "4c", 0.25, 0.25, 0.25]], "relaxed_in": "r²SCAN", "starting_structure": "a calculated one from the Alexandria database"}, "ground_state": {"method": "r²SCAN", "program": "dft", "energy_above_hull_meV_per_atom": 181}, "notes_on_the_results": {"notes": ["By their coarse meshes of k-points, the list's energies can be several meV off.", "Spins are opposed in 2/3 of the Mn–Mn pairs at 2.41 Å and in none at 2.48 Å. The spins form (100) layers 1.8 Å apart, two up and two down.", "This is the lowest state found from nine collinear starts. The list's distances and energies, per Mn, are from rougher runs with fewer k-points, on the structure relaxed from parallel spins. With the two compared states relaxed and with the full k-points, this state lies 211 meV per Mn below the state whose large Mn spins are parallel. The list leaves out further states, from −116 up.", "In its magnetic order, a distortion strains the crystal by up to 1.4% and shifts atoms by up to 0.05 Å, which is averaged out in the structure that is given."]}}